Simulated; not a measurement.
{"material": "amorphous Al₀.₆Zr₀.₄O₁.₇ on Si", "family": "amorphous insulators on silicon, germanium and other cubic channels", "design": {"channel": "Si", "host": "Al", "guest": "Zr", "share": 0.4, "nitrogen": 0}, "what": "one periodic stack of amorphous Al₀.₆Zr₀.₄O₁.₇ and Si(001), with two interfaces", "formula": "Al28Zr19O96Si88", "method": "A stack is periodic, with two abrupt interfaces on Si(001), and has no native oxide, interlayer, hydrogen or fixed charge. The insulator has just enough extra anions to take the electrons of the faces' cut bonds. The insulator was melted and quenched between the faces by the learned potential PET-MAD, with every mass set to 25 u, under restraints that keep the channel whole, its back bonds free of anions, the anions apart and the film unpolarised. Then r²SCAN relaxed it for up to about eight steps at one k-point, with the channel's inner planes held, and lined up the two sides by the potentials at their atoms. The insulator's edges are medians over 6 cells of the glass alone, which PET-MAD quenched and r²SCAN relaxed. They are from PBE0 with 1/ε∞ of exact exchange, in one snapshot of PET-MAD's zero-point and 300 K vibrations. The channel's edges are HSE06's at r²SCAN's lattice, with the valence edge raised as spin–orbit coupling raises r²SCAN's. The code is our DFT code, but for the channel's lattice and spin–orbit shift and the glass's ε∞, which are VASP's.", "check_against_measurements": {"summary": "This method failed its check, against internal photoemission from one group on 12 channels and photoemission from seven groups on silicon. Between channels, a change in the insulator's conduction edge over the channel's valence edge was 0.68 eV off (root mean square), where 0.5 was allowed and predicting no change gives 0.70. A change of insulator was 0.69 eV off for electrons, against 0.64, and 0.87 for holes, against 0.92. Without silica, both were about twice as far off as predicting no change. Against internal photoemission, the conduction edges of insulators other than silica lay 0.5 eV too low on silicon, on average, and 0.5 eV too high on germanium. Barriers for holes were 0.7 eV too high on average, and Al₂O₃'s and HfO₂'s on silicon 0.9 to 2.3 eV too high. Nine of the alloy channels weren't compared, SiGe among them. The channel's gap, which the barrier for electrons subtracts, is unchecked, as are the density, the permittivity and the bonds.", "properties": {}}, "caveats": ["The potential feels no long-range field, and it sets where the ions near the interface end up, and so the interface's dipole. Melting eight pairs again in r²SCAN moved their mean barriers by up to 0.7 eV, and the standard errors leave that out.", "A stack has a gap if r²SCAN gives it over 0.3 eV at its one k-point. The others are averaged in, and the mean is unsound if they are the majority.", "By our own rule, a cell is partly crystallised if its cations' strongest Bragg peak is over half a perfect crystal's. Glassy ones have 0.15 to 0.4 of it, and some lie between.", "The hybrid's gaps of these glasses can miss those of real films by about 2 eV either way. Silica's is 9.9 eV against a measured 8.9 (Afanas'ev and Stesmans, 2000)."], "why_null": "On silicon, melts by this potential put the conduction edges of Al₂O₃, AlN and ZrO₂ 0.9 to 1.7 eV below those from internal photoemission, so such melts' barriers are left null where the cations are mostly Al or mostly Zr.", "against_photoemission": "This very pair wasn't compared. In the check's Al₂O₃ on Si, the insulator's conduction edge over the channel's valence edge is 1.37 eV below the median of 4 series of measurements (whose values span 0.6 eV), and the barrier for holes is 1.87 eV above the median of 6 series of measurements (whose values span 1.0 eV). This design may miss by another amount.", "this_stack": {"electron_barrier_ev": null, "hole_barrier_ev": null, "r2scan_gap_at_one_k_point_ev": 0.665}, "mean_of_all_stacks": {"electron_barrier_ev": null, "hole_barrier_ev": null, "percent_with_a_gap": 100.0}, "partly_crystallised": false, "strongest_bragg_peak_of_the_cations": 0.231, "mean_atom_of_the_channel_faces": {"bonds_to_insulator_anions": 2.062, "bonds_to_insulator_cations": 0.0, "bonds_along_the_face": 0.0, "share_with_under_four_bonds": 0.0}, "largest_force_left_ev_angstrom": 0.112, "quench_ps": 14.1, "structure_from_learned_potential": {"lattice_angstrom": [[10.88, 0.0, 0.0], [0.0, 10.88, 0.0], [0.0, 0.0, 31.31]], "sites_fractional": [["Si", 0.9773, 0.9734, 0.434], ["Si", 0.2758, 0.2698, 0.4321], ["Si", 0.9621, 0.5144, 0.4464], ["Si", 0.2935, 0.7708, 0.4302], ["Si", 0.5071, 0.9884, 0.4381], ["Si", 0.7267, 0.2166, 0.4323], ["Si", 0.4878, 0.4718, 0.4316], ["Si", 0.7611, 0.7756, 0.4304], ["Si", 0.1155, 0.3871, 0.3993], ["Si", 0.3811, 0.1198, 0.3926], ["Si", 0.1332, 0.8748, 0.3931], ["Si", 0.3891, 0.6234, 0.388], ["Si", 0.6285, 0.366, 0.39], ["Si", 0.8806, 0.1235, 0.3909], ["Si", 0.6233, 0.8799, 0.3876], ["Si", 0.8721, 0.6293, 0.3912], ["Si", 0.0046, 0.2571, 0.3502], ["Si", 0.2506, 0.0024, 0.3483], ["Si", 0.0042, 0.7503, 0.3487], ["Si", 0.2454, 0.5008, 0.3499], ["Si", 0.5003, 0.2452, 0.347], ["Si", 0.7522, 0.0038, 0.3465], ["Si", 0.505, 0.7511, 0.3452], ["Si", 0.7506, 0.4997, 0.3484], ["Si", 0.125, 0.125, 0.304], ["Si", 0.375, 0.375, 0.304], ["Si", 0.125, 0.625, 0.304], ["Si", 0.375, 0.875, 0.304], ["Si", 0.625, 0.125, 0.304], ["Si", 0.875, 0.375, 0.304], ["Si", 0.625, 0.625, 0.304], ["Si", 0.875, 0.875, 0.304], ["Si", 0.0, 0.0, 0.2606], ["Si", 0.25, 0.25, 0.2606], ["Si", 0.0, 0.5, 0.2606], ["Si", 0.25, 0.75, 0.2606], ["Si", 0.5, 0.0, 0.2606], ["Si", 0.75, 0.25, 0.2606], ["Si", 0.5, 0.5, 0.2606], ["Si", 0.75, 0.75, 0.2606], ["Si", 0.125, 0.375, 0.2172], ["Si", 0.375, 0.125, 0.2172], ["Si", 0.125, 0.875, 0.2172], ["Si", 0.375, 0.625, 0.2172], ["Si", 0.625, 0.375, 0.2172], ["Si", 0.875, 0.125, 0.2172], ["Si", 0.625, 0.875, 0.2172], ["Si", 0.875, 0.625, 0.2172], ["Si", 0.0, 0.25, 0.1737], ["Si", 0.25, 0.0, 0.1737], ["Si", 0.0, 0.75, 0.1737], ["Si", 0.25, 0.5, 0.1737], ["Si", 0.5, 0.25, 0.1737], ["Si", 0.75, 0.0, 0.1737], ["Si", 0.5, 0.75, 0.1737], ["Si", 0.75, 0.5, 0.1737], ["Si", 0.125, 0.125, 0.1303], ["Si", 0.375, 0.375, 0.1303], ["Si", 0.125, 0.625, 0.1303], ["Si", 0.375, 0.875, 0.1303], ["Si", 0.625, 0.125, 0.1303], ["Si", 0.875, 0.375, 0.1303], ["Si", 0.625, 0.625, 0.1303], ["Si", 0.875, 0.875, 0.1303], ["Si", 0.9964, 0.0084, 0.0848], ["Si", 0.2452, 0.2531, 0.0866], ["Si", 0.0018, 0.5034, 0.0857], ["Si", 0.2477, 0.75, 0.0858], ["Si", 0.5048, 0.9973, 0.0858], ["Si", 0.754, 0.2455, 0.0844], ["Si", 0.5009, 0.5029, 0.0864], ["Si", 0.7485, 0.7492, 0.0856], ["Si", 0.1265, 0.3813, 0.0403], ["Si", 0.3755, 0.1281, 0.0464], ["Si", 0.1239, 0.8827, 0.0438], ["Si", 0.3773, 0.6283, 0.0417], ["Si", 0.629, 0.3775, 0.0442], ["Si", 0.8788, 0.1286, 0.0341], ["Si", 0.6275, 0.8702, 0.039], ["Si", 0.8781, 0.6298, 0.0419], ["Si", 0.9839, 0.294, 0.991], ["Si", 0.2695, 0.991, 0.002], ["Si", 0.9875, 0.7755, 0.9991], ["Si", 0.2847, 0.4763, 0.9985], ["Si", 0.4858, 0.2654, 0.0037], ["Si", 0.7713, 0.9699, 0.9927], ["Si", 0.4717, 0.7727, 0.9947], ["Si", 0.7651, 0.489, 0.9997], ["O", 0.6224, 0.1377, 0.5568], ["Al", 0.6693, 0.1782, 0.6889], ["Zr", 0.3862, 0.5951, 0.662], ["Al", 0.5684, 0.9507, 0.7346], ["O", 0.0995, 0.1699, 0.7033], ["O", 0.6416, 0.306, 0.8115], ["O", 0.0691, 0.7705, 0.8677], ["O", 0.8294, 0.1043, 0.8103], ["Al", 0.949, 0.2112, 0.8137], ["Al", 0.9669, 0.6598, 0.5349], ["O", 0.8225, 0.314, 0.5643], ["O", 0.933, 0.2532, 0.6312], ["O", 0.5959, 0.8652, 0.6868], ["O", 0.2905, 0.4339, 0.5386], ["O", 0.0723, 0.718, 0.9615], ["Al", 0.52, 0.14, 0.5995], ["O", 0.2685, 0.4547, 0.6984], ["O", 0.1392, 0.6748, 0.5571], ["O", 0.4856, 0.7222, 0.9468], ["O", 0.557, 0.6525, 0.6393], ["O", 0.803, 0.0132, 0.5335], ["O", 0.6999, 0.0062, 0.9493], ["O", 0.4299, 0.3931, 0.7744], ["O", 0.9774, 0.9531, 0.6964], ["Zr", 0.7815, 0.145, 0.5964], ["O", 0.1189, 0.0761, 0.5491], ["Al", 0.6385, 0.3397, 0.8686], ["O", 0.1548, 0.4073, 0.7817], ["O", 0.4908, 0.8243, 0.8415], ["Al", 0.6518, 0.7906, 0.8445], ["O", 0.2554, 0.067, 0.8619], ["O", 0.0394, 0.2684, 0.8559], ["Al", 0.6568, 0.5419, 0.9073], ["O", 0.0813, 0.702, 0.6475], ["Zr", 0.2736, 0.0375, 0.5838], ["O", 0.6092, 0.4979, 0.5659], ["Al", 0.0912, 0.3662, 0.8989], ["O", 0.5353, 0.2018, 0.9612], ["O", 0.3936, 0.8658, 0.4549], ["O", 0.9728, 0.8993, 0.7824], ["O", 0.5577, 0.0728, 0.8068], ["O", 0.0312, 0.4697, 0.6397], ["O", 0.7301, 0.9479, 0.7464], ["O", 0.7574, 0.221, 0.4854], ["O", 0.2407, 0.1894, 0.4739], ["O", 0.2207, 0.906, 0.7906], ["Al", 0.3612, 0.4598, 0.9028], ["Zr", 0.9111, 0.611, 0.669], ["O", 0.2007, 0.286, 0.6295], ["O", 0.0176, 0.029, 0.4816], ["O", 0.8671, 0.3872, 0.9838], ["Zr", 0.0842, 0.7618, 0.8091], ["O", 0.3427, 0.7758, 0.642], ["O", 0.4639, 0.0255, 0.896], ["O", 0.8513, 0.4333, 0.4673], ["O", 0.8985, 0.3427, 0.7853], ["Al", 0.1076, 0.1616, 0.5002], ["O", 0.8469, 0.7226, 0.7157], ["Al", 0.9755, 0.9877, 0.5386], ["O", 0.6264, 0.2088, 0.6349], ["O", 0.3402, 0.9162, 0.5471], ["O", 0.0522, 0.2889, 0.9452], ["O", 0.3445, 0.6068, 0.8792], ["Al", 0.8183, 0.6555, 0.7675], ["Zr", 0.0989, 0.0013, 0.7469], ["O", 0.0118, 0.6007, 0.485], ["Zr", 0.1182, 0.3554, 0.6824], ["Al", 0.3124, 0.7944, 0.751], ["Al", 0.9038, 0.4066, 0.6041], ["Al", 0.8647, 0.3251, 0.5088], ["Al", 0.813, 0.9283, 0.796], ["O", 0.4757, 0.4341, 0.6359], ["O", 0.3446, 0.1543, 0.7888], ["O", 0.3034, 0.8328, 0.8966], ["Al", 0.6903, 0.0908, 0.8399], ["O", 0.5919, 0.8122, 0.5608], ["O", 0.695, 0.9485, 0.6191], ["O", 0.3823, 0.1976, 0.5776], ["O", 0.2316, 0.0437, 0.9553], ["O", 0.6143, 0.6775, 0.881], ["O", 0.5551, 0.51, 0.4751], ["Al", 0.6221, 0.5094, 0.6202], ["O", 0.9706, 0.5338, 0.5731], ["O", 0.3853, 0.3682, 0.9875], ["O", 0.5485, 0.9725, 0.4926], ["O", 0.9704, 0.6174, 0.788], ["O", 0.9258, 0.017, 0.5975], ["O", 0.882, 0.8711, 0.9805], ["Al", 0.5852, 0.0941, 0.926], ["Al", 0.4595, 0.8537, 0.517], ["Al", 0.4433, 0.7356, 0.8916], ["O", 0.2371, 0.6738, 0.7847], ["O", 0.8356, 0.7627, 0.6342], ["O", 0.7839, 0.493, 0.6367], ["Al", 0.0034, 0.4635, 0.7721], ["O", 0.8028, 0.0918, 0.6716], ["O", 0.3787, 0.6581, 0.723], ["Zr", 0.5125, 0.227, 0.7696], ["O", 0.7567, 0.7637, 0.8017], ["O", 0.375, 0.3783, 0.4441], ["O", 0.0798, 0.1408, 0.7897], ["O", 0.4437, 0.0103, 0.6204], ["Zr", 0.3947, 0.9764, 0.8245], ["O", 0.6271, 0.1049, 0.444], ["O", 0.4344, 0.691, 0.5211], ["O", 0.6841, 0.7304, 0.4709], ["O", 0.0797, 0.5221, 0.8901], ["O", 0.6583, 0.1829, 0.8837], ["O", 0.2623, 0.544, 0.6157], ["O", 0.7268, 0.9353, 0.8477], ["O", 0.2339, 0.6786, 0.4649], ["O", 0.2654, 0.5172, 0.9481], ["Zr", 0.6192, 0.6215, 0.5204], ["Zr", 0.7891, 0.8941, 0.6817], ["Zr", 0.788, 0.8374, 0.5734], ["O", 0.0134, 0.2808, 0.5074], ["Zr", 0.2154, 0.2221, 0.8312], ["O", 0.2587, 0.3445, 0.8799], ["Al", 0.3091, 0.9894, 0.9113], ["O", 0.7381, 0.5255, 0.759], ["O", 0.5435, 0.1046, 0.7166], ["O", 0.9929, 0.4786, 0.7158], ["Al", 0.1894, 0.8256, 0.6577], ["Zr", 0.5266, 0.8435, 0.6261], ["O", 0.3753, 0.8885, 0.9894], ["O", 0.6962, 0.5523, 0.9603], ["O", 0.7504, 0.4463, 0.877], ["O", 0.44, 0.8937, 0.7611], ["Al", 0.1065, 0.5878, 0.6047], ["Al", 0.7416, 0.3751, 0.7717], ["O", 0.9619, 0.8281, 0.5435], ["Zr", 0.3319, 0.373, 0.5958], ["Zr", 0.0085, 0.0891, 0.6527], ["Al", 0.671, 0.0833, 0.5053], ["O", 0.2072, 0.8621, 0.7125], ["O", 0.8693, 0.874, 0.4455], ["O", 0.1626, 0.9725, 0.6326], ["O", 0.6749, 0.2886, 0.7295], ["Zr", 0.2691, 0.6068, 0.5206], ["O", 0.5207, 0.427, 0.896], ["Zr", 0.167, 0.6675, 0.9103], ["Zr", 0.3004, 0.507, 0.7602], ["O", 0.7954, 0.6722, 0.5441]]}, "structure_after_r2scan": {"lattice_angstrom": [[10.88, 0.0, 0.0], [0.0, 10.88, 0.0], [0.0, 0.0, 31.31]], "sites_fractional": [["Si", 0.9706, 0.9727, 0.4341], ["Si", 0.2722, 0.2684, 0.4341], ["Si", 0.9699, 0.5057, 0.4478], ["Si", 0.2771, 0.7742, 0.4258], ["Si", 0.5059, 0.9907, 0.4357], ["Si", 0.7229, 0.2147, 0.4333], ["Si", 0.4793, 0.4729, 0.4338], ["Si", 0.7586, 0.7731, 0.4317], ["Si", 0.1132, 0.3816, 0.4], ["Si", 0.379, 0.1243, 0.3928], ["Si", 0.1231, 0.8799, 0.3905], ["Si", 0.3818, 0.6219, 0.3888], ["Si", 0.6239, 0.3684, 0.3926], ["Si", 0.876, 0.1236, 0.3913], ["Si", 0.6222, 0.8753, 0.3878], ["Si", 0.874, 0.6265, 0.3943], ["Si", 0.0025, 0.2548, 0.35], ["Si", 0.2508, 0.0044, 0.3479], ["Si", 0.9994, 0.7478, 0.3483], ["Si", 0.2427, 0.4974, 0.3497], ["Si", 0.5008, 0.2467, 0.3473], ["Si", 0.7495, 0.0015, 0.3464], ["Si", 0.5015, 0.7479, 0.3455], ["Si", 0.7505, 0.4991, 0.3496], ["Si", 0.125, 0.125, 0.304], ["Si", 0.375, 0.375, 0.304], ["Si", 0.125, 0.625, 0.304], ["Si", 0.375, 0.875, 0.304], ["Si", 0.625, 0.125, 0.304], ["Si", 0.875, 0.375, 0.304], ["Si", 0.625, 0.625, 0.304], ["Si", 0.875, 0.875, 0.304], ["Si", 0.0, 0.0, 0.2606], ["Si", 0.25, 0.25, 0.2606], ["Si", 0.0, 0.5, 0.2606], ["Si", 0.25, 0.75, 0.2606], ["Si", 0.5, 0.0, 0.2606], ["Si", 0.75, 0.25, 0.2606], ["Si", 0.5, 0.5, 0.2606], ["Si", 0.75, 0.75, 0.2606], ["Si", 0.125, 0.375, 0.2172], ["Si", 0.375, 0.125, 0.2172], ["Si", 0.125, 0.875, 0.2172], ["Si", 0.375, 0.625, 0.2172], ["Si", 0.625, 0.375, 0.2172], ["Si", 0.875, 0.125, 0.2172], ["Si", 0.625, 0.875, 0.2172], ["Si", 0.875, 0.625, 0.2172], ["Si", 0.0, 0.25, 0.1737], ["Si", 0.25, 0.0, 0.1737], ["Si", 0.0, 0.75, 0.1737], ["Si", 0.25, 0.5, 0.1737], ["Si", 0.5, 0.25, 0.1737], ["Si", 0.75, 0.0, 0.1737], ["Si", 0.5, 0.75, 0.1737], ["Si", 0.75, 0.5, 0.1737], ["Si", 0.125, 0.125, 0.1303], ["Si", 0.375, 0.375, 0.1303], ["Si", 0.125, 0.625, 0.1303], ["Si", 0.375, 0.875, 0.1303], ["Si", 0.625, 0.125, 0.1303], ["Si", 0.875, 0.375, 0.1303], ["Si", 0.625, 0.625, 0.1303], ["Si", 0.875, 0.875, 0.1303], ["Si", 0.9966, 0.0072, 0.0853], ["Si", 0.2455, 0.2522, 0.0874], ["Si", 0.0013, 0.5027, 0.0863], ["Si", 0.2483, 0.7489, 0.0866], ["Si", 0.5049, 0.996, 0.0863], ["Si", 0.7542, 0.2445, 0.085], ["Si", 0.5011, 0.5014, 0.0869], ["Si", 0.7485, 0.7486, 0.0863], ["Si", 0.1244, 0.3779, 0.0416], ["Si", 0.3738, 0.1254, 0.0476], ["Si", 0.1231, 0.8793, 0.0449], ["Si", 0.3756, 0.6256, 0.0424], ["Si", 0.627, 0.374, 0.045], ["Si", 0.877, 0.1258, 0.0348], ["Si", 0.6259, 0.8677, 0.0398], ["Si", 0.8758, 0.627, 0.0427], ["Si", 0.9809, 0.2894, 0.994], ["Si", 0.2684, 0.9874, 0.0041], ["Si", 0.9861, 0.7718, 0.0013], ["Si", 0.2825, 0.4717, 0.001], ["Si", 0.4839, 0.2612, 0.0052], ["Si", 0.7705, 0.9663, 0.9949], ["Si", 0.4703, 0.7695, 0.9965], ["Si", 0.763, 0.4852, 0.0017], ["O", 0.6168, 0.1267, 0.5571], ["Al", 0.6634, 0.1666, 0.6901], ["Zr", 0.3818, 0.584, 0.6653], ["Al", 0.5617, 0.9392, 0.7359], ["O", 0.0945, 0.1607, 0.7038], ["O", 0.6379, 0.2937, 0.8132], ["O", 0.0641, 0.7604, 0.8688], ["O", 0.8247, 0.0937, 0.8126], ["Al", 0.9445, 0.2004, 0.8155], ["Al", 0.9664, 0.6505, 0.5358], ["O", 0.8154, 0.3078, 0.5653], ["O", 0.9239, 0.2407, 0.6313], ["O", 0.5928, 0.8562, 0.6883], ["O", 0.2892, 0.436, 0.5409], ["O", 0.0694, 0.7127, 0.963], ["Al", 0.5146, 0.1253, 0.5996], ["O", 0.2686, 0.4396, 0.7031], ["O", 0.1423, 0.6641, 0.5599], ["O", 0.4821, 0.7187, 0.9483], ["O", 0.5523, 0.6415, 0.6445], ["O", 0.7985, 0.0065, 0.5348], ["O", 0.6985, 0.0008, 0.9511], ["O", 0.4252, 0.3808, 0.7784], ["O", 0.9721, 0.9436, 0.6982], ["Zr", 0.7763, 0.1335, 0.5966], ["O", 0.106, 0.0753, 0.5517], ["Al", 0.6327, 0.3296, 0.8704], ["O", 0.1509, 0.3988, 0.7854], ["O", 0.4853, 0.8143, 0.843], ["Al", 0.646, 0.7792, 0.8457], ["O", 0.252, 0.0593, 0.8639], ["O", 0.0341, 0.258, 0.8579], ["Al", 0.6522, 0.532, 0.909], ["O", 0.0774, 0.6907, 0.6495], ["Zr", 0.2635, 0.0356, 0.5846], ["O", 0.5999, 0.5019, 0.5674], ["Al", 0.0852, 0.3568, 0.9011], ["O", 0.5307, 0.1953, 0.9626], ["O", 0.3783, 0.8743, 0.4491], ["O", 0.9667, 0.8906, 0.7842], ["O", 0.5512, 0.0638, 0.8089], ["O", 0.0247, 0.4561, 0.6413], ["O", 0.7232, 0.9368, 0.7484], ["O", 0.7534, 0.217, 0.4867], ["O", 0.2368, 0.1877, 0.4763], ["O", 0.2146, 0.897, 0.7923], ["Al", 0.3554, 0.4511, 0.9055], ["Zr", 0.9087, 0.6003, 0.6701], ["O", 0.2001, 0.2761, 0.6305], ["O", 0.0145, 0.0254, 0.4824], ["O", 0.8662, 0.3847, 0.9859], ["Zr", 0.077, 0.7512, 0.8106], ["O", 0.3373, 0.7622, 0.6443], ["O", 0.4601, 0.0148, 0.8982], ["O", 0.8528, 0.4333, 0.4693], ["O", 0.8942, 0.3321, 0.7869], ["Al", 0.1018, 0.1587, 0.5015], ["O", 0.8419, 0.7089, 0.7173], ["Al", 0.9707, 0.9793, 0.5382], ["O", 0.6204, 0.193, 0.6357], ["O", 0.317, 0.9235, 0.5427], ["O", 0.0478, 0.281, 0.9477], ["O", 0.3405, 0.5977, 0.8814], ["Al", 0.8125, 0.6434, 0.769], ["Zr", 0.0936, 0.9914, 0.7484], ["O", 0.0307, 0.5785, 0.4894], ["Zr", 0.1195, 0.3449, 0.6831], ["Al", 0.3051, 0.7849, 0.7532], ["Al", 0.8976, 0.3972, 0.6052], ["Al", 0.8598, 0.3219, 0.5098], ["Al", 0.807, 0.9178, 0.7976], ["O", 0.4733, 0.425, 0.6377], ["O", 0.3393, 0.144, 0.7911], ["O", 0.2984, 0.8256, 0.8977], ["Al", 0.6843, 0.081, 0.8417], ["O", 0.6017, 0.7845, 0.5693], ["O", 0.6923, 0.9401, 0.621], ["O", 0.3786, 0.1899, 0.5796], ["O", 0.2276, 0.0384, 0.9573], ["O", 0.6088, 0.6663, 0.8821], ["O", 0.5408, 0.5153, 0.4782], ["Al", 0.6172, 0.5036, 0.6215], ["O", 0.9668, 0.5291, 0.576], ["O", 0.3844, 0.3654, 0.9887], ["O", 0.5348, 0.9648, 0.4918], ["O", 0.9636, 0.6052, 0.7899], ["O", 0.9191, 0.0031, 0.5994], ["O", 0.8814, 0.8677, 0.9825], ["Al", 0.581, 0.0853, 0.9283], ["Al", 0.4139, 0.8587, 0.5053], ["Al", 0.4385, 0.7273, 0.8935], ["O", 0.2316, 0.6653, 0.7876], ["O", 0.8329, 0.7523, 0.6367], ["O", 0.7784, 0.4829, 0.6382], ["Al", 0.0, 0.4526, 0.7737], ["O", 0.7983, 0.0818, 0.6742], ["O", 0.3722, 0.6477, 0.7262], ["Zr", 0.5075, 0.2155, 0.7712], ["O", 0.7525, 0.7525, 0.8033], ["O", 0.3651, 0.3816, 0.4484], ["O", 0.0754, 0.1304, 0.7916], ["O", 0.4366, 0.9936, 0.6181], ["Zr", 0.388, 0.9667, 0.827], ["O", 0.6256, 0.0996, 0.4462], ["O", 0.4195, 0.7015, 0.5207], ["O", 0.6802, 0.731, 0.4728], ["O", 0.0752, 0.5131, 0.8917], ["O", 0.6515, 0.173, 0.8854], ["O", 0.2546, 0.527, 0.6218], ["O", 0.719, 0.9248, 0.8487], ["O", 0.2193, 0.7102, 0.4678], ["O", 0.2601, 0.5113, 0.9502], ["Zr", 0.6103, 0.6288, 0.5221], ["Zr", 0.7841, 0.8835, 0.6837], ["Zr", 0.7894, 0.8259, 0.5762], ["O", 0.009, 0.2782, 0.5106], ["Zr", 0.2106, 0.2145, 0.833], ["O", 0.2527, 0.3356, 0.8821], ["Al", 0.3049, 0.9813, 0.9138], ["O", 0.7308, 0.5137, 0.7615], ["O", 0.5375, 0.0934, 0.7181], ["O", 0.9938, 0.4687, 0.7176], ["Al", 0.1851, 0.8162, 0.6589], ["Zr", 0.525, 0.8298, 0.627], ["O", 0.3756, 0.887, 0.9906], ["O", 0.6932, 0.5454, 0.9615], ["O", 0.7446, 0.4355, 0.8786], ["O", 0.4335, 0.8835, 0.7629], ["Al", 0.1046, 0.5763, 0.6065], ["Al", 0.7369, 0.363, 0.7734], ["O", 0.9629, 0.8193, 0.5447], ["Zr", 0.3327, 0.3673, 0.5959], ["Zr", 0.0009, 0.0788, 0.6538], ["Al", 0.6647, 0.0743, 0.5053], ["O", 0.2, 0.8502, 0.7142], ["O", 0.8646, 0.8737, 0.4482], ["O", 0.1579, 0.9632, 0.6341], ["O", 0.6708, 0.2758, 0.7313], ["Zr", 0.2556, 0.6036, 0.5166], ["O", 0.5149, 0.4176, 0.8977], ["Zr", 0.1624, 0.6584, 0.9124], ["Zr", 0.2976, 0.4973, 0.7641], ["O", 0.7974, 0.6645, 0.5434]]}, "definitions": "The barrier for holes is the channel's valence edge less the insulator's, and that for electrons is the insulator's conduction edge less the channel's. By our own rule, the glass's valence edge passes over one filled level for every 20 anions, which in oxides usually puts it 0.2 to 0.7 eV under the highest, and with nitrogen can put it further. Its conduction edge passes over up to as many empty levels that are spread over fewer than ten atoms.", "run_times": ["r²SCAN and HSE06 on the channel's crystal in our DFT code (8 atoms): 26 s on 16 vCPUs (Intel Xeon).", "melt, quench and vibrations of the glass with PET-MAD, 6 runs (108 atoms): 985 to 3,198 s each on 4 vCPUs (AMD EPYC, Intel Xeon).", "r²SCAN relaxation of the glass in our DFT code, 6 runs (108 atoms): 69 to 282 s each on 16 vCPUs (AMD EPYC, Intel Xeon).", "levels of the glass in our DFT code, once with HSE06 and twice with dielectric-dependent PBE0, 6 runs (108 atoms): 236 to 320 s each on 16 vCPUs (AMD EPYC).", "melt and quench of the insulator on the channel with PET-MAD, 10 runs (231 atoms): 804 to 1,503 s each on 16 vCPUs (AMD EPYC, Intel Xeon).", "r²SCAN relaxation of the stack in our DFT code, 10 runs (231 atoms): 102 to 413 s each on 16 vCPUs (AMD EPYC, Intel Xeon)."]}